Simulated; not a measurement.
{"formula": "LaCoRuGa2", "space_group": "I-4m2", "property": "Bader charges", "method": {"name": "r²SCAN, with Bader's analysis of the density", "program": "our DFT code", "known_error": "In our tests on over 100 crystals, our DFT code's and VASP's mean charges of an element differed by 0.01 e in the median, and by about 0.3 e at most, in perchlorates, where our DFT code's match a calculation with all the electrons."}, "notes": ["A Bader charge is not an oxidation state: in a salt it's usually smaller, and in an alloy it also counts how the atoms share the space.", "Our own script averages the atoms' charges, and gives any maximum of the density on a bond between two like atoms of a non-metal or metalloid to those atoms.", "Electrons between the atoms, as in an electride, count as an atom's unless the density has a maximum there.", "The remaining notes are on the crystal's structure and ground state.", "r²SCAN puts the magnetic metals Cr, Fe and Co too low in energy beside many of their compounds, so one that has been made can seem unstable, most of all where that element is among its competing phases.", "r²SCAN can give a metal moments that are too large, or that the real one lacks, and can choose the wrong order."], "structure": {"cell": {"a": 4.336, "c": 9.661}, "sites": [["La", "2a", 0, 0, 0], ["Co", "2c", 0, 0.5, 0.25], ["Ru", "2d", 0, 0.5, 0.75], ["Ga", "4e", 0, 0, 0.3622]], "relaxed_in": "r²SCAN", "starting_structure": "a calculated one from the Alexandria database"}, "values": {"mean_charges_e": {"La": 1.55, "Co": -0.37, "Ru": -0.84, "Ga": -0.17}, "mean_basin_volumes_Å3": {"La": 21.4, "Co": 15.6, "Ru": 20.4, "Ga": 16.7}}, "ground_state": {"method": "r²SCAN", "program": "our DFT code", "energy_above_hull_meV_per_atom": 112, "magnetic_order": "ferrimagnetic"}, "run_times": {"this_property": ["Our DFT code, r²SCAN single point with Bader charges (5 atoms, 1,024 k-points, spin-polarised): 91 s on 4 vCPUs (AMD EPYC)."]}}